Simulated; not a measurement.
{"formula": "SrZrGe2O7", "space_group": "C2", "property": "effective masses", "method": {"name": "r²SCAN without spin–orbit coupling or phonons, as the bare bands' conductivity masses, averaged over each edge's carriers at 300 K", "program": "The DFT code and BoltzTraP2 26.3.1", "known_error": "We have no test on bands as narrow as its holes', whose masses depend strongly on the functional, and whose real carriers often hop as small polarons, while in our tests the electrons' masses of 12 semiconductors were 8% off HSE06's."}, "notes": ["A carrier's mass is the harmonic mean over directions.", "The distance to the next band is the least at one k-point, among the states within 0.1 eV of the edge.", "The remaining notes are on the crystal's structure and ground state.", "The gap in r²SCAN is typically 20 to 30% too narrow, by our tests."], "values": {"electron_mass_mₑ": 0.51, "electron_masses_by_direction_mₑ": {"along c": 0.46, "normal to the bc plane": 0.5, "along b": 0.59}, "electron_density_of_states_mass_mₑ": 0.5, "effective_density_of_conduction_states_at_300_K_per_cm3": 8.9e+18, "conduction_bottom_at": "Γ", "distance_to_the_next_conduction_band_eV": 0.75, "hole_mass_mₑ": 3.4, "hole_masses_by_direction_mₑ": {"at 32° from a": 1.6, "at 32° from the normal to the ab plane": 5.7, "along b": 12}, "hole_density_of_states_mass_mₑ": 4.5, "effective_density_of_valence_states_at_300_K_per_cm3": 2.4e+20, "valence_top_at": "Γ", "distance_to_the_next_valence_band_eV": 0.16}, "structure": {"cell": {"a": 7.211, "b": 8.888, "c": 4.859, "beta": 100.09}, "sites": [["Sr", "2a", 0, 0, 0], ["Zr", "2a", 0, 0.5952, 0], ["Ge", "4c", 0.2166, 0.2725, 0.4275], ["O", "2b", 0, 0.1961, 0.5], ["O", "4c", 0.1225, 0.7788, 0.2642], ["O", "4c", 0.1776, 0.4395, 0.2353], ["O", "4c", 0.2182, 0.6301, 0.7848]], "relaxed_in": "r²SCAN", "starting_structure": "a calculated one from the Open Quantum Materials Database"}, "ground_state": {"method": "r²SCAN", "program": "dft", "energy_above_hull_meV_per_atom": 12, "magnetic_order": "none"}, "run_times": {"this_property": ["r²SCAN single point with band energies (11 atoms, 64 k-points, bands at 116 k-points): 21 s on 4 vCPUs (AMD EPYC).", "r²SCAN single point with band energies, 4 runs (11 atoms, 64 k-points): from 10 s (bands at 177 k-points) to 17 s (bands at 320 k-points) on 16 vCPUs (AMD EPYC), summing to 52 s.", "BoltzTraP2, band interpolation and Boltzmann transport (11 atoms, 4 bands, 551 irreducible k-points): 12 s on 4 vCPUs (Intel Xeon).", "Together these used 16 vCPU-minutes."]}}